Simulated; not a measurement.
{"material": "amorphous Dy₀.₇Ta₀.₃O₁.₅₄N₀.₁₇ on GaAs", "family": "amorphous insulators on silicon, germanium and other cubic channels", "design": {"channel": "GaAs", "host": "Dy", "guest": "Ta", "share": 0.3, "nitrogen": 0.1}, "what": "one cell of amorphous Dy₀.₇Ta₀.₃O₁.₅₄N₀.₁₇", "formula": "Dy25Ta11N6O56", "method": "Quenched from the melt with the learned potential PET-MAD, which also gave the vibrations, and relaxed with its cell in r²SCAN (our DFT code). The gap with vibrations is from one snapshot, so its difference from the gap at rest is noisy. A gap is at Γ. It passes over one filled level for every 20 anions, and up to as many empty ones that are spread over fewer than ten atoms. The optical permittivity is from r²SCAN in VASP.", "check_against_measurements": {"summary": "This method failed its check, against internal photoemission from one group on 12 channels and photoemission from seven groups on silicon. Between channels, a change in the insulator's conduction edge over the channel's valence edge was 0.68 eV off (root mean square), where 0.5 was allowed and predicting no change gives 0.70. A change of insulator was 0.69 eV off for electrons, against 0.64, and 0.87 for holes, against 0.92. Without silica, both were about twice as far off as predicting no change. Against internal photoemission, the conduction edges of insulators other than silica lay 0.5 eV too low on silicon, on average, and 0.5 eV too high on germanium. Barriers for holes were 0.7 eV too high on average, and Al₂O₃'s and HfO₂'s on silicon 0.9 to 2.3 eV too high. Nine of the alloy channels weren't compared, SiGe among them. The channel's gap, which the barrier for electrons subtracts, is unchecked, as are the density, the permittivity and the bonds.", "properties": {}}, "known_limit": "Where our DFT code holds a lanthanide's 4f shell in the core, it uses pslibrary's PAW files with an added f projector. That projector was set by agreement with VASP, so a repeat in VASP isn't wholly independent.", "caveats": ["The learned potential treated Dy as Y. DFT has Dy with its 4f shell in the core, so the edges leave out any 4f levels.", "By our own rule, a cell is partly crystallised if its cations' strongest Bragg peak is over half a perfect crystal's. Glassy ones have 0.15 to 0.4 of it, and some lie between.", "The hybrid's gaps of these glasses can miss those of real films by about 2 eV either way. Silica's is 9.9 eV against a measured 8.9 (Afanas'ev and Stesmans, 2000)."], "quench_ps": 14.1, "partly_crystallised": false, "density_g_cm3": 7.903, "optical_permittivity_zz": 3.869, "gap_ev": {"r2scan": 3.825, "hse06": 4.721, "dielectric_dependent_pbe0": 5.533, "dielectric_dependent_pbe0_with_vibrations": 5.433}, "cations": {"Dy": {"anions_around": 6.32, "median_bond_angstrom": 2.311}, "Ta": {"anions_around": 5.364, "median_bond_angstrom": 1.961}}, "largest_force_left_ev_angstrom": 0.047, "structure_from_learned_potential": {"lattice_angstrom": [[11.416, 0.0, 0.0], [0.0, 11.416, 0.0], [0.0, 0.0, 11.416]], "sites_fractional": [["O", 0.4157, 0.2253, 0.4053], ["O", 0.748, 0.2309, 0.5182], ["O", 0.6751, 0.3334, 0.2948], ["O", 0.8418, 0.8087, 0.114], ["Dy", 0.8196, 0.6529, 0.522], ["Ta", 0.4355, 0.5658, 0.0629], ["O", 0.4299, 0.7159, 0.9681], ["Dy", 0.2823, 0.3935, 0.376], ["Dy", 0.0862, 0.4573, 0.6556], ["O", 0.0461, 0.304, 0.0017], ["O", 0.7698, 0.2281, 0.7579], ["Dy", 0.8119, 0.0006, 0.1033], ["O", 0.7965, 0.3356, 0.0194], ["O", 0.9565, 0.1303, 0.4838], ["O", 0.0628, 0.7765, 0.1364], ["Dy", 0.4852, 0.8279, 0.11], ["Ta", 0.9163, 0.4074, 0.1081], ["O", 0.5501, 0.7186, 0.3594], ["Dy", 0.1869, 0.6343, 0.1941], ["Ta", 0.9298, 0.8013, 0.259], ["O", 0.3317, 0.8485, 0.7117], ["O", 0.9991, 0.5996, 0.5571], ["Dy", 0.0873, 0.189, 0.8361], ["N", 0.0161, 0.5146, 0.8387], ["Ta", 0.0969, 0.1865, 0.1415], ["Dy", 0.5883, 0.2429, 0.7855], ["Ta", 0.202, 0.9416, 0.7068], ["O", 0.8216, 0.6968, 0.3348], ["Dy", 0.6259, 0.2693, 0.1198], ["O", 0.4082, 0.255, 0.8696], ["O", 0.6014, 0.6634, 0.1119], ["O", 0.1875, 0.5585, 0.3643], ["O", 0.4878, 0.279, 0.6286], ["Dy", 0.3132, 0.6836, 0.8237], ["Dy", 0.6735, 0.5496, 0.2602], ["Ta", 0.0022, 0.6287, 0.9489], ["Ta", 0.5965, 0.993, 0.8919], ["N", 0.9039, 0.9603, 0.2877], ["Dy", 0.7347, 0.7206, 0.9852], ["O", 0.6477, 0.8971, 0.0264], ["O", 0.1919, 0.3422, 0.7992], ["Ta", 0.8806, 0.1897, 0.6318], ["Dy", 0.8385, 0.4048, 0.8278], ["Dy", 0.8236, 0.1872, 0.3426], ["Dy", 0.0706, 0.988, 0.4097], ["O", 0.0716, 0.7926, 0.3668], ["O", 0.6314, 0.4346, 0.8214], ["O", 0.095, 0.8788, 0.5985], ["O", 0.2374, 0.3714, 0.5549], ["O", 0.8482, 0.5566, 0.0017], ["O", 0.4388, 0.1906, 0.1267], ["N", 0.9687, 0.309, 0.6925], ["O", 0.8175, 0.8355, 0.5935], ["O", 0.5441, 0.4512, 0.1174], ["O", 0.2418, 0.0995, 0.7016], ["Dy", 0.1201, 0.9364, 0.0485], ["Dy", 0.4054, 0.1122, 0.5697], ["O", 0.4018, 0.9446, 0.2324], ["O", 0.4528, 0.4808, 0.3993], ["Ta", 0.5041, 0.6183, 0.4799], ["O", 0.9841, 0.063, 0.0312], ["N", 0.2172, 0.1318, 0.0056], ["O", 0.3615, 0.7062, 0.4967], ["O", 0.3742, 0.5089, 0.9035], ["O", 0.5376, 0.0448, 0.7372], ["O", 0.8492, 0.4786, 0.2318], ["O", 0.1225, 0.9187, 0.8464], ["O", 0.4295, 0.977, 0.9576], ["O", 0.0508, 0.5202, 0.0923], ["O", 0.734, 0.9309, 0.8064], ["O", 0.2066, 0.2741, 0.2318], ["O", 0.277, 0.0072, 0.4506], ["O", 0.2973, 0.4847, 0.1197], ["O", 0.6155, 0.7023, 0.594], ["O", 0.3723, 0.6824, 0.1804], ["O", 0.6202, 0.6985, 0.8286], ["Dy", 0.4126, 0.8665, 0.4015], ["Dy", 0.5858, 0.3357, 0.4588], ["O", 0.4829, 0.535, 0.6461], ["O", 0.9169, 0.7566, 0.883], ["O", 0.9618, 0.0715, 0.7264], ["N", 0.6225, 0.1367, 0.9545], ["Dy", 0.1908, 0.4398, 0.9621], ["O", 0.5247, 0.972, 0.5055], ["Dy", 0.9171, 0.8862, 0.7422], ["Dy", 0.1586, 0.6843, 0.5068], ["Ta", 0.3818, 0.1401, 0.9825], ["Dy", 0.3507, 0.3994, 0.7089], ["N", 0.1357, 0.0476, 0.2235], ["O", 0.7843, 0.5489, 0.6934], ["O", 0.1724, 0.6607, 0.9554], ["O", 0.955, 0.2658, 0.2089], ["Dy", 0.6386, 0.889, 0.6334], ["O", 0.7171, 0.1213, 0.2031], ["O", 0.6638, 0.5251, 0.4603], ["Ta", 0.6262, 0.5737, 0.7295], ["Dy", 0.3267, 0.1132, 0.2768], ["O", 0.2333, 0.5819, 0.6854]]}, "structure_after_r2scan": {"lattice_angstrom": [[11.372, 0.217, -0.219], [0.217, 11.448, 0.066], [-0.219, 0.066, 11.36]], "sites_fractional": [["O", 0.4175, 0.2259, 0.4066], ["O", 0.7479, 0.2254, 0.5177], ["O", 0.6767, 0.3318, 0.2961], ["O", 0.8435, 0.8102, 0.1129], ["Dy", 0.8152, 0.6547, 0.5221], ["Ta", 0.4312, 0.5687, 0.0614], ["O", 0.4239, 0.7197, 0.9639], ["Dy", 0.2786, 0.3897, 0.3769], ["Dy", 0.0853, 0.4573, 0.6533], ["O", 0.031, 0.3062, 0.9907], ["O", 0.7779, 0.2282, 0.7597], ["Dy", 0.8112, 0.0032, 0.0981], ["O", 0.787, 0.3397, 0.0236], ["O", 0.9623, 0.1308, 0.4856], ["O", 0.0632, 0.7796, 0.1391], ["Dy", 0.4845, 0.8269, 0.1098], ["Ta", 0.9119, 0.4069, 0.1097], ["O", 0.5443, 0.7159, 0.3514], ["Dy", 0.1866, 0.632, 0.1943], ["Ta", 0.931, 0.805, 0.2616], ["O", 0.3329, 0.8431, 0.7053], ["O", 0.9976, 0.6052, 0.5569], ["Dy", 0.0962, 0.194, 0.8294], ["N", 0.0202, 0.5166, 0.836], ["Ta", 0.0937, 0.183, 0.1348], ["Dy", 0.5957, 0.2465, 0.7894], ["Ta", 0.2025, 0.9397, 0.7088], ["O", 0.8257, 0.7042, 0.3372], ["Dy", 0.624, 0.2715, 0.119], ["O", 0.4134, 0.2621, 0.8721], ["O", 0.6018, 0.6624, 0.1073], ["O", 0.1839, 0.5572, 0.3672], ["O", 0.4899, 0.2797, 0.6306], ["Dy", 0.2923, 0.6893, 0.8296], ["Dy", 0.6713, 0.5442, 0.2595], ["Ta", 0.0005, 0.6243, 0.9497], ["Ta", 0.5958, 0.9942, 0.894], ["N", 0.9043, 0.9649, 0.2862], ["Dy", 0.7334, 0.7212, 0.9853], ["O", 0.6452, 0.8943, 0.0296], ["O", 0.1951, 0.3465, 0.7992], ["Ta", 0.8845, 0.1883, 0.6317], ["Dy", 0.8451, 0.4023, 0.8303], ["Dy", 0.8242, 0.1853, 0.3412], ["Dy", 0.0768, 0.9904, 0.4075], ["O", 0.0785, 0.798, 0.3662], ["O", 0.6341, 0.4378, 0.8237], ["O", 0.0941, 0.8817, 0.5973], ["O", 0.2387, 0.3687, 0.557], ["O", 0.8486, 0.5517, 0.9941], ["O", 0.4402, 0.1925, 0.1266], ["N", 0.9709, 0.3092, 0.6883], ["O", 0.8104, 0.8328, 0.6007], ["O", 0.5446, 0.4546, 0.1207], ["O", 0.2434, 0.0966, 0.7101], ["Dy", 0.1259, 0.9316, 0.0542], ["Dy", 0.4046, 0.1144, 0.5758], ["O", 0.4, 0.9449, 0.2299], ["O", 0.447, 0.4782, 0.3958], ["Ta", 0.5017, 0.615, 0.4722], ["O", 0.9862, 0.0599, 0.0306], ["N", 0.2184, 0.1423, 0.0033], ["O", 0.359, 0.7069, 0.489], ["O", 0.3679, 0.513, 0.9041], ["O", 0.5332, 0.0477, 0.7386], ["O", 0.8492, 0.4801, 0.2339], ["O", 0.1398, 0.8938, 0.851], ["O", 0.4294, 0.9815, 0.9559], ["O", 0.0497, 0.5135, 0.0966], ["O", 0.7374, 0.9332, 0.8134], ["O", 0.2013, 0.2756, 0.2253], ["O", 0.2787, 0.0148, 0.4494], ["O", 0.3018, 0.4843, 0.1233], ["O", 0.6135, 0.6979, 0.5874], ["O", 0.3676, 0.6857, 0.1741], ["O", 0.6222, 0.7098, 0.819], ["Dy", 0.4107, 0.8693, 0.4031], ["Dy", 0.5829, 0.3329, 0.4594], ["O", 0.4876, 0.5316, 0.6391], ["O", 0.914, 0.7554, 0.8825], ["O", 0.9724, 0.0689, 0.7294], ["N", 0.6265, 0.1344, 0.9578], ["Dy", 0.1901, 0.4324, 0.9688], ["O", 0.5215, 0.9688, 0.5127], ["Dy", 0.917, 0.8869, 0.7451], ["Dy", 0.1598, 0.6829, 0.5082], ["Ta", 0.383, 0.1446, 0.9807], ["Dy", 0.3535, 0.406, 0.7119], ["N", 0.1421, 0.0473, 0.2212], ["O", 0.7837, 0.5443, 0.6928], ["O", 0.1701, 0.6515, 0.97], ["O", 0.953, 0.2617, 0.2069], ["Dy", 0.6316, 0.8782, 0.6467], ["O", 0.7162, 0.1208, 0.2019], ["O", 0.6629, 0.5214, 0.4557], ["Ta", 0.6266, 0.5763, 0.7284], ["Dy", 0.3299, 0.1169, 0.2738], ["O", 0.2345, 0.582, 0.6826]]}, "run_times": ["r²SCAN and HSE06 on the channel's crystal in our DFT code (8 atoms): 46 s on 16 vCPUs (Intel Xeon).", "melt, quench and vibrations of the glass with PET-MAD, 6 runs (98 atoms): 802 to 1,254 s each on 4 vCPUs (Intel Xeon).", "r²SCAN relaxation of the glass in our DFT code, 6 runs (98 atoms): 187 to 1,142 s each on 16 vCPUs (AMD EPYC, Intel Xeon).", "levels of the glass in our DFT code, once with HSE06 and twice with dielectric-dependent PBE0, 6 runs (98 atoms): 209 to 432 s each on 16 vCPUs (AMD EPYC, Intel Xeon).", "melt and quench of the insulator on the channel with PET-MAD, 10 runs (227 atoms): 581 to 1,130 s each on 16 vCPUs (AMD EPYC, Intel Xeon).", "r²SCAN relaxation of the stack in our DFT code, 10 runs (227 atoms): 309 to 1,082 s each on 16 vCPUs (AMD EPYC, Intel Xeon)."]}